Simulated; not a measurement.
{"step": "Ge• + HF → Ge–F + H", "site": "a dangling bond on Ge, backed by three Ge", "place": "0.7 Å into the Ge from interface 2, the lower (001) face of Ge under HfO₂", "stack": "HfO₂ on Ge(001)", "series": ["a molecule that passivates one dangling bond and frees an H atom (at H107, a dangling bond on Ge, backed by three Ge) in a stack of HfO₂ on Ge(001), by the molecule", "the step X• + HF → X–F + H (X is the site's own atom), at the dangling bonds in a stack of HfO₂ on Ge(001)"], "model": "The clean cell has 215 atoms and is 11.4 × 11.4 Å in the plane. It repeats 15 Å of Ge and 13 Å of amorphous HfO₂, with no vacuum. The cell is a periodic stack of 15 Å of Ge(001), at its own r²SCAN lattice in the plane, and 13 Å of amorphous HfO₂, of about 10.0 g/cm³. The channel's two faces have 24 Ge–O and 4 Ge–H bonds, and 2 Ge–Ge between their own atoms. The film has just enough oxygen to close every shell. The learned potentials NEP89 and PET-MAD melted the film and cooled it over about 160 ps, with restraints that kept the faces' chosen bonds, the layers and a small dipole, and kept it from crystallising. It was chosen from several such quenches for a clean gap and a weak field in the channel, in r²SCAN. r²SCAN made and undid 12 defects in it, to let it settle, and relaxed its atoms and its period. A real interface has many local structures, and this is only one model.", "method": "Plane-wave PAW DFT in our DFT code, with waves that fade out about a cutoff of 510 eV and end at 561, the one k-point (¼, ¼, ¼) and 0.01 eV of Gaussian smearing. A model of springs sketched routes for this step, with its possible partners and the sides from which they meet. A learned potential followed those, and proposed 4 routes. The meta-GGA r²SCAN took a single point at each one's top, and relaxed the ends of the lowest 1, with all atoms free in a fixed lattice. It ran a climbing-image nudged elastic band of five inner images on 1 of them. The screened hybrid HSE06 then relaxed that route's ends and band again. The values in the double range-separated hybrid HISS and the long-range corrected hybrid LC-ωPBE are single points on HSE06's structures. The values in r²SCAN+rVV10 and the GGA RPBE are single points on r²SCAN's structures. The periodic images of each stage's fitted dipole are removed by this study's own model of layered dielectrics. Every functional's start, top and end were solved with a search for lower electronic states. This is one step at one site of one model, and another mechanism can be lower. The energies have no vibrations, tunnelling or temperature.", "known_errors": "Against 10 measured activation energies of H₂'s reaction with dangling bonds and of the H's loss, with zero-point terms, HSE06 was 0.35 eV off on average (16% of their size). That missed our marks, but beat predicting no change between like cases. The others' mean misses were: HISS 0.36 eV (17%), r²SCAN 0.39 eV (18%). At the Si and Ge of a channel, its barriers counted from H₂ in the gas were on average 0.33 eV too low (21%), and its energies to free an H atom 0.48 eV too high (18%). Some of the measured barriers count from H₂ dissolved in the oxide, which could move that first error by 0.1 eV (6%) either way. Those are all in Si, SiGe, SiC or SiO₂, and no other material's, passivant's or step's energy was checked. In 162 cases drawn at random, a wider search from another seed found a top over 0.1 eV lower in r²SCAN for 11, by up to 1.05 eV (65% of its barrier). In 124 cases, VASP's r²SCAN barrier on the same structures differed by 0.01 eV on average (0.9%). A site alone was relaxed once from the clean stack's structure, with no search for lower forms. ", "notes": ["In HSE06 and r²SCAN the H that is given off ends bonded to O141, and not as a free atom.", "In HSE06 the program warned that an end may lie above its minimum, which would make the barrier from it too low.", "In HSE06 the path dips at least 0.07 eV under its end on that side of the top, so the barrier from that dip is higher.", "The two paths differ in whether O111–Hf160 and Hf123–O178 change, so some of the functionals' spread may come from that.", "In HSE06, HISS, r²SCAN, r²SCAN+rVV10 and RPBE the end has an electron in the stack's own bands, or on atoms further from the site. Its energy then may depend on this thin cell, so no barrier or reaction energy uses it.", "In LC-ωPBE the end has spin or a change of bonds elsewhere in the stack. Its energy then depends on this thin cell, so no barrier or reaction energy uses it."], "conventions": "The reaction energy is the end's less the start's. Each is this route's own local minimum, with the reactants or the products side by side, and their lowest form can lie well under it. Atoms keep their numbers in the clean stack, but for added ones and the site's own H, which follow those, and z runs across the layers. Each near atom is given in one periodic image, so a bond may cross the cell's edge. An IAO charge is an atom's charge in our DFT code's intrinsic atomic orbitals.", "bonds_in_HSE06": {"broken": ["F216–H217"], "formed": ["Ge5–F216", "O111–Hf160", "Hf123–O178", "O141–H217", "Hf199–F216"]}, "barrier_eV": {"HSE06": 0.09, "HISS": 0.14, "LC-ωPBE": 0.19, "r²SCAN": 0.07, "r²SCAN+rVV10": 0.06, "RPBE": 0.0}, "eV over the neutral dangling bond alone and HF in the gas": {"start": {"HSE06": -0.58, "HISS": -0.64, "LC-ωPBE": -0.62, "r²SCAN": -0.78, "r²SCAN+rVV10": -0.96, "RPBE": -0.28}, "top": {"HSE06": -0.49, "HISS": -0.5, "LC-ωPBE": -0.43, "r²SCAN": -0.71, "r²SCAN+rVV10": -0.9, "RPBE": -0.28}}, "eV over the neutral passivated site alone and a free H atom": {"start": {"HSE06": -1.69, "HISS": -1.63, "LC-ωPBE": -1.48, "r²SCAN": -1.75, "r²SCAN+rVV10": -1.84, "RPBE": -1.66}, "top": {"HSE06": -1.6, "HISS": -1.5, "LC-ωPBE": -1.29, "r²SCAN": -1.68, "r²SCAN+rVV10": -1.77, "RPBE": -1.66}}, "reaction_energy_between_the_separated_parts_eV": {"HSE06": 1.11, "HISS": 1.0, "LC-ωPBE": 0.87, "r²SCAN": 0.98, "r²SCAN+rVV10": 0.88, "RPBE": 1.38}, "agreement_of_the_functionals": {"spread_of_the_barrier": "0.19 eV, where HSE06's barrier is 0.09 eV"}, "paths": {"HSE06": {"distance_along_it_angstrom": [0.0, 0.87, 1.71, 2.48, 3.4, 4.12, 5.13], "uncorrected_energy_eV": [0.0, 0.11, -0.54, -0.75, -1.19, -1.25, -1.18], "lengths_angstrom": {"Ge5–F216": [3.24, 2.62, 1.87, 1.88, 2.04, 2.11, 1.84], "O111–Hf160": [2.89, 2.88, 2.86, 2.86, 2.89, 2.72, 2.57], "Hf123–O178": [2.91, 2.92, 2.79, 2.62, 2.51, 2.43, 2.42], "O141–H217": [1.51, 1.2, 0.97, 0.97, 0.97, 0.97, 0.97], "Hf199–F216": [3.85, 3.79, 3.38, 2.75, 2.13, 2.05, 2.39], "F216–H217": [0.99, 1.18, 2.03, 2.57, 3.26, 3.54, 3.41]}}, "r²SCAN": {"distance_along_it_angstrom": [0.0, 0.7, 1.44, 2.36, 3.28, 4.17, 4.93], "uncorrected_energy_eV": [0.0, 0.08, -0.52, -0.77, -1.19, -1.23, -1.23], "lengths_angstrom": {"Ge5–F216": [3.28, 2.76, 1.91, 1.87, 2.02, 2.07, 1.85], "O141–H217": [1.49, 1.19, 0.98, 0.97, 0.97, 0.97, 0.97], "Hf199–F216": [3.86, 3.74, 3.52, 2.77, 2.14, 2.06, 2.36], "F216–H217": [1.0, 1.2, 1.93, 2.57, 3.27, 3.56, 3.44]}}}, "hydrogen's_vibrations_in_r²SCAN": {"moving_atoms_with_all_others_held": ["H217"], "harmonic_modes_per_cm": {"start": [986, 1102, 2331], "top": [219, 1230, 1333], "end": [692, 791, 3614]}, "note": "The top's unstable mode needs atoms that are held here, so it isn't among these, and the top's zero-point term keeps a mode too many.", "zero_point_energy_to_add_eV": {"barrier": {"H": -0.101, "D": -0.072}, "reverse_barrier": {"H": -0.143, "D": -0.101}, "reaction_energy": {"H": 0.042, "D": 0.03}}}, "electrons_in_HSE06": {"gap of Ge, eV": 0.67, "start": {"iao_charges": {"F216": -0.56, "H217": 0.43, "Ge5": 0.04}, "hirshfeld_spins": {"Ge5": 0.5}, "localised orbitals over the valence edge of Ge": [{"eV": 0.62, "spin": "down", "filling": 0.0, "largest_shares": {"Ge5": 0.37, "Ge4": 0.08, "Ge13": 0.06}}]}, "top": {"iao_charges": {"F216": -0.61, "H217": 0.4, "Ge5": 0.13}, "hirshfeld_spins": {"Ge5": 0.44, "Ge4": 0.09, "Ge13": 0.07}, "localised orbitals over the valence edge of Ge": [{"eV": -0.41, "spin": "up", "filling": 1.0, "largest_shares": {"Ge5": 0.28, "Ge4": 0.08, "Ge13": 0.06, "Ge23": 0.05}}, {"eV": 0.69, "spin": "down", "filling": 0.0, "largest_shares": {"Ge5": 0.32, "Ge4": 0.1, "Ge13": 0.07}}]}, "end": {"iao_charges": {"F216": -0.5, "H217": 0.4, "Ge5": 0.45}, "hirshfeld_spins": {"Ge19": 0.03, "Ge30": 0.03, "Ge49": 0.03, "Ge16": 0.02}}}, "ends_in_HSE06": {"start": [{"atom": "F216", "bonds_angstrom": {"H217": 0.99}}, {"atom": "H217", "bonds_angstrom": {"F216": 0.99}}, {"atom": "Ge5", "bonds_angstrom": {"Ge10": 2.441, "Ge13": 2.464, "Ge4": 2.561}, "bond_angles_degrees": [102.6, 105.0, 105.3]}], "end": [{"atom": "F216", "bonds_angstrom": {"Ge5": 1.843, "Hf199": 2.388}, "bond_angles_degrees": [155.9]}, {"atom": "H217", "bonds_angstrom": {"O141": 0.965}}, {"atom": "Ge5", "bonds_angstrom": {"F216": 1.843, "Ge13": 2.417, "Ge10": 2.451, "Ge4": 2.559}, "bond_angles_degrees": [99.4, 106.4, 110.0, 110.1, 114.6, 116.2]}]}, "near_atoms_in_HSE06_angstrom": {"start": {"H217": [0.21, -0.23, 0.27], "F216": [0.51, 0.0, 1.18], "O141": [-0.13, -0.73, -1.12], "O121": [1.67, 1.69, -1.09], "O206": [-2.08, 1.49, -0.91], "Hf123": [1.7, -0.09, -2.14], "O104": [-1.98, -1.4, 1.37], "Hf135": [-1.5, -0.03, -2.53], "Hf182": [-1.59, -2.49, -0.26], "O154": [2.85, -1.37, -0.98], "O161": [-2.69, -1.44, -1.58], "O109": [0.02, -3.48, 0.82], "O133": [0.27, 0.41, -3.6], "Ge5": [-0.16, 2.87, 2.54], "Ge2": [-2.61, -0.32, 2.55], "O108": [3.45, 0.63, 1.15], "Hf199": [3.2, 2.42, -0.14], "Ge10": [-1.03, 1.0, 3.85], "Ge6": [3.49, -0.4, 2.6], "Ge15": [1.81, -1.92, 3.65], "O178": [4.23, 1.02, -1.23], "O111": [-0.35, 4.82, -0.99], "O176": [2.16, 4.71, -1.17], "O110": [3.41, 4.19, 1.08], "Ge13": [1.67, 3.71, 3.97], "Ge4": [-1.98, 4.66, 2.64], "Hf160": [1.6, 4.59, -3.11], "O106": [-2.68, 5.05, 1.13]}, "top, those over 0.1 Å from the start": {"H217": [0.0, 0.0, 0.0], "F216": [0.18, 0.53, 1.04], "O141": [-0.11, -0.59, -1.04], "O121": [1.76, 1.73, -1.13], "Ge5": [-0.14, 2.73, 2.42]}, "end, those over 0.1 Å from the start": {"H217": [-0.24, -0.13, -0.36], "F216": [0.9, 2.68, 1.19], "O121": [1.34, 1.73, -1.26], "O206": [-2.0, 1.42, -0.97], "Hf123": [1.81, -0.04, -2.25], "O104": [-1.76, -1.29, 1.33], "Hf135": [-1.55, -0.04, -2.62], "Ge5": [0.0, 2.98, 2.77], "O108": [3.28, 0.69, 1.11], "Hf199": [2.81, 2.55, -0.24], "Ge6": [3.49, -0.29, 2.59], "O178": [3.79, 1.0, -1.33], "O111": [-0.24, 4.83, -1.25], "O176": [2.18, 4.59, -1.11], "Ge13": [1.82, 3.85, 4.1], "Ge4": [-1.87, 4.72, 2.61], "O106": [-2.45, 5.04, 1.02]}}, "run_times": ["r²SCAN relaxation in our DFT code (215 atoms): 202 s on 16 vCPUs (AMD EPYC).", "r²SCAN single point with a search for lower states in our DFT code, 6 runs (214 to 216 atoms): 225 to 432 s each on 32 vCPUs (AMD EPYC, AMD EPYC 9755, Intel Xeon).", "sketches of the reaction's routes from a model of springs: 5 s on 2 vCPUs (AMD EPYC).", "searches for saddles and their ends with a learned potential, and not DFT (216 atoms): 82 s on one shared H100.", "r²SCAN single point in our DFT code, 4 runs (216 atoms): 171 to 826 s each on 16 vCPUs (AMD EPYC, Intel Xeon).", "r²SCAN relaxation of a reaction's end in our DFT code, 4 runs (214 to 216 atoms): 265 to 359 s each on 16 vCPUs (AMD EPYC, Intel Xeon).", "r²SCAN elastic band in our DFT code (216 atoms): 5,956 s on 32 vCPUs (Intel Xeon).", "HSE06 relaxation in our DFT code (215 atoms): 27 s on one H200.", "HSE06 single point with a search for lower states in our DFT code, 2 runs (214 to 215 atoms): 54 to 64 s each on one H200.", "HSE06 relaxation of a reaction's end in our DFT code, 2 runs (216 atoms): 731 to 1,069 s each on 32 vCPUs (AMD EPYC, Intel Xeon).", "HSE06 elastic band in our DFT code (216 atoms): 418 s on one H100.", "HSE06 single point with a search for lower states in our DFT code, 4 runs (215 to 216 atoms): 62 to 83 s each on one H100.", "HSE06 relaxation of a reaction's end in our DFT code (214 atoms): 38 s on one H200.", "HSE06 relaxation of a reaction's end in our DFT code (215 atoms): 26 s on one H100.", "HISS single point with a search for lower states in our DFT code, 4 runs (215 to 216 atoms): 73 to 100 s each on one H100.", "HISS single point with a search for lower states in our DFT code, 2 runs (214 to 215 atoms): 95 to 97 s each on one H200.", "RPBE single point with a search for lower states in our DFT code, 6 runs (214 to 216 atoms): 153 to 221 s each on 32 vCPUs (AMD EPYC, Intel Xeon).", "r²SCAN+rVV10 single point with a search for lower states in our DFT code, 6 runs (214 to 216 atoms): 194 to 694 s each on 32 vCPUs (AMD EPYC, Intel Xeon).", "LC-ωPBE single point with a search for lower states in our DFT code, 4 runs (215 to 216 atoms): 125 to 367 s each on one H100.", "LC-ωPBE single point with a search for lower states in our DFT code, 2 runs (214 to 215 atoms): 115 to 118 s each on one H200.", "r²SCAN displacements of hydrogen in our DFT code, 3 runs (216 atoms): 725 to 1,482 s each on 16 vCPUs (AMD EPYC, Intel Xeon 6975P-C, Intel Xeon Platinum 8488C)."]}